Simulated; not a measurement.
{"formula": "Tl3TmBi2Se6", "space_group": "C2/m", "property": "relaxed structure and formation energy", "method": {"name": "r²SCAN+rVV10", "program": "Our DFT code, and our DFT code for spin–orbit coupling"}, "notes": ["A learned potential took the relaxation's first steps, and DFT finished it. No distortion of lower symmetry was looked for, except any that an order of spins or orbitals brings, so the crystal may be unstable against one.", "The values with spin–orbit coupling rest on a further run, with no atom moved. All the others leave it out. In our tests on four compounds of Pb, formation energies lay 0.12 eV per atom below measured enthalpies on average without the coupling, and 0.03 below with it.", "The hull is built from a list of measured and predicted phases of these elements, in the same method. Most of those were relaxed by a learned potential and then loosely by DFT, which in a few left the potential's cell as it was.", "A label such as Tl1 counts that element's sites, in the structure's order.", "Our list of phases has no other structure of this formula, so none was compared.", "Tm is calculated as trivalent, with its 4f electrons held in the core, so their moment and levels are left out. Its PAW file is pslibrary's, regenerated with an added f projector that was set by agreement with VASP.", "Its two gaps alone don't show whether spin–orbit coupling has inverted the bands.", "Without spin–orbit coupling, the gap in r²SCAN+rVV10 of a compound of Pb, Bi or Po can be far wider than the real one, as it is in PbTe and Bi₂Te₃.", "With spin–orbit coupling a gap in r²SCAN+rVV10 is usually too narrow, unless the bands are inverted, so it needn't be nearer the real one than the gap without."], "values": {"formation_energy_eV_per_atom": -0.865, "energy_above_hull_meV_per_atom": 2, "band_gap_eV": 0.95, "gap_is_direct": false, "least_direct_gap_eV": 1.37, "density_g_per_cm3": 8.0, "volume_Å3_per_atom": 28.95, "magnetic_order_without_4f_moments": "none", "formation_energy_with_spin_orbit_eV_per_atom": -0.782, "band_gap_with_spin_orbit_eV": 0.53, "least_direct_gap_with_spin_orbit_eV": 0.93, "dimensions_of_bonding": 3, "is_polar": false, "nearest_neighbours_Å": {"Tm–Se": 2.84, "Bi–Se": 2.94, "Tl–Se": 3.24}, "neighbours": {"Tl1": "6 Se (4 at 3.24 and 2 at 3.32 Å) [TlSe₆ octahedron, angles 78 to 102°]", "Tl2": "6 Se (2 at 3.24, 2 at 3.25 and 2 at 3.31 Å) [TlSe₆ octahedron, angles 77 to 101°]", "Tm": "6 Se at 2.84 Å [TmSe₆ octahedron]", "Bi": "6 Se at 2.94 Å [BiSe₆ octahedron, angles 85 to 93°]", "Se1": "1 Tm at 2.84 Å, 2 Bi at 2.94 Å and 3 Tl (2 at 3.25 and 1 at 3.32 Å)", "Se2": "1 Tm at 2.84 Å, 2 Bi at 2.94 Å and 3 Tl (2 at 3.24 and 1 at 3.31 Å)"}, "lowest_mixture_of_other_formulas": [{"formula": "TlBiSe2", "space_group": "R-3m", "share_of_atoms": 0.667, "formation_energy_eV_per_atom": -0.505, "structure_is_from": "the Materials Project"}, {"formula": "TlTmSe2", "space_group": "R-3m", "share_of_atoms": 0.333, "formation_energy_eV_per_atom": -1.592, "structure_is_from": "the Materials Project"}], "energy_above_that_mixture_meV_per_atom": 2}, "structure": {"cell": {"a": 7.268, "b": 12.589, "c": 7.971, "beta": 107.68}, "sites": [["Tl", "2a", 0, 0, 0], ["Tl", "4g", 0, 0.3315, 0], ["Tm", "2d", 0, 0.5, 0.5], ["Bi", "4h", 0, 0.1664, 0.5], ["Se", "4i", 0.2487, 0, 0.7125], ["Se", "8j", 0.2315, 0.3388, 0.7115]], "relaxed_in": "r²SCAN+rVV10", "before_relaxation": {"source": "a calculated one from the Alexandria database", "space_group": "C2/m", "cell": {"a": 7.377, "b": 12.778, "c": 8.067, "beta": 107.73}, "sites": [["Tl", "2a", 0, 0, 0], ["Tl", "4g", 0, 0.3318, 0], ["Tm", "2d", 0, 0.5, 0.5], ["Bi", "4h", 0, 0.1664, 0.5], ["Se", "4i", 0.2477, 0, 0.71], ["Se", "8j", 0.231, 0.3388, 0.7096]]}}, "notes_on_the_results": {"notes": ["Through its 6 Se, each Tl shares edges with 6 Tl, 2 Tm and 4 Bi, and corners with 2 Tm and 4 Bi. Through its 6 Se, Tm shares edges with 6 Tl and 6 Bi, and corners with 6 Tl. Through its 6 Se, Bi shares edges with 6 Tl, 3 Tm and 3 Bi, and corners with 6 Tl.", "The formation energy is relative to hcp Tl, hcp Tm (with weak ferromagnetic 5d moments in r²SCAN+rVV10; another order or stacking of that metal may lie slightly lower), rhombohedral Bi and trigonal Se.", "Formation energies here have false steps from one lanthanide to the next. The energy above the hull mostly cancels these steps. These calculations overstate the lanthanides' contraction. In our r²SCAN tests against measured cells, insulators' volumes were typically 2% too large with Pr or Nd and 1 to 2% too small with Dy to Tm, against 0.5% too large with Y, La or Lu. Tm's empty 4f level may really lie below the conduction band, and narrow the gap.", "No moments survive from a start with parallel spins.", "The band gap is indirect, from the zone-boundary point k = (0, 0, 0.5) to the zone-boundary point k = (0, 1, 0). The least direct gap lies at the zone-boundary point k = (0, 1, 0). Here k is in the reciprocal axes of the conventional cell.", "The earlier builds can't add it with PAW files that hold 4f electrons in the core. The two runs' gaps are 0.53 eV with the coupling and 0.95 eV without it."], "on_the_method": {"known_error": "On compounds with a large volume per atom in our tests, it missed measured formation enthalpies by 0.06 eV per atom and volumes by 1.7% on average. Its competing phases and elements may have used any of our builds. Put on one zero, their energies agreed within 0.13 meV per atom in nine of ten, but about one magnetic run in fifty ended in another state."}}, "run_times": {"relaxation_and_ground_state": ["The learned potential PET-OMat, first guess at the structure, which DFT may not use (12 atoms): 6 s on 4 vCPUs (Intel Xeon).", "Our DFT code, r²SCAN+rVV10 single point (12 atoms, 30 k-points, spin-polarised): 39 s on 4 vCPUs (Intel Xeon).", "Our DFT code, r²SCAN+rVV10 relaxation, 2 runs (12 atoms): 20 s (30 k-points, 6 steps) and 25 s (5×5×5 k-mesh, 5 steps) on 16 vCPUs (Intel Xeon).", "Our DFT code, r²SCAN+rVV10 single point with band energies, 2 runs (12 atoms, 30 k-points): 12 s (bands at 43 k-points) and 19 s (bands at 70 k-points) on 16 vCPUs (Intel Xeon).", "Our DFT code, r²SCAN+rVV10 single point with band energies (12 atoms, 3×3×3 k-mesh, bands at 10 k-points): 2.6 min on 4 vCPUs (Intel Xeon).", "Our DFT code, r²SCAN+rVV10+SOC single point with band energies (12 atoms, 3×3×3 k-mesh, bands at 10 k-points, with a search for the band edges over many further k-points): 95 s on 4 vCPUs (Intel Xeon).", "Together these used 40 vCPU-minutes."]}}